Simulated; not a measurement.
{"formula": "C30H8F10N4", "space_group": "P-1", "property": "relaxed structure and formation energy", "method": {"name": "r²SCAN+rVV10", "program": "dft", "known_error": "On molecular and organic crystals with hydrogen in our tests, none with a Hubbard U, it put 14 formation energies 0.1 eV per atom below their measured enthalpies, and made volumes 5% too small, on average. Its competing phases and elements may have used any of our builds. Put on one zero, their energies agreed within 0.13 meV per atom in nine of ten, but about one magnetic run in fifty ended in another state."}, "notes": ["The hull is built from a list of measured and predicted phases of these elements, in the same method. Most of those were relaxed by a learned potential and then loosely by DFT, which in a few left the potential's cell as it was.", "The cohesive energy is relative to free atoms, and not to free molecules.", "An organic compound can lie far above the hull and still keep, since its bonds change only over high barriers.", "The groups are judged by their atoms' distances, and leave out bonds to metals.", "A label such as C1 counts that element's sites, in the structure's order.", "The formation energy is relative to graphite, H₂ molecules, N₂ molecules and F₂ molecules.", "Our list of phases has no other structure of this formula, so none was compared."], "caution": "Some of these results are doubtful; see the notes after them.", "structure": {"cell": {"a": 5.834, "b": 7.285, "c": 13.109, "alpha": 86.86, "beta": 85.4, "gamma": 73.1}, "sites": [["C", "2i", 0.006, 0.0588, 0.1442], ["C", "2i", 0.0681, 0.9845, 0.043], ["C", "2i", 0.2119, 0.9841, 0.2011], ["C", "2i", 0.2116, 0.6029, 0.6679], ["C", "2i", 0.2081, 0.8141, 0.8154], ["C", "2i", 0.2189, 0.4403, 0.0941], ["C", "2i", 0.2196, 0.7763, 0.7044], ["C", "2i", 0.225, 0.5714, 0.5639], ["C", "2i", 0.2477, 0.7151, 0.4936], ["C", "2i", 0.245, 0.9171, 0.6318], ["C", "2i", 0.2595, 0.8886, 0.5276], ["C", "2i", 0.3685, 0.4028, 0.1727], ["C", "2i", 0.3886, 0.8713, 0.1398], ["C", "2i", 0.4109, 0.7268, 0.8664], ["C", "2i", 0.4562, 0.7545, 0.9705], ["H", "2i", 0.036, 0.5319, 0.0928], ["H", "2i", 0.2277, 0.0148, 0.2792], ["H", "2i", 0.3305, 0.4592, 0.2486], ["H", "2i", 0.4304, 0.2111, 0.847], ["N", "2i", 0.3053, 0.8685, 0.0442], ["N", "2i", 0.3251, 0.3426, 0.0068], ["F", "2i", 0.1914, 0.4603, 0.7327], ["F", "2i", 0.2194, 0.403, 0.531], ["F", "2i", 0.2615, 0.686, 0.3937], ["F", "2i", 0.2587, 0.0849, 0.6625], ["F", "2i", 0.2845, 0.0262, 0.4597]], "relaxed_in": "r²SCAN+rVV10", "before_relaxation": {"source": "a measured one from the Crystallography Open Database", "space_group": "P-1", "cell": {"a": 5.996, "b": 7.348, "c": 13.198, "alpha": 87.33, "beta": 86.01, "gamma": 71.49}, "sites": [["C", "2i", 0.0046, 0.0596, 0.1431], ["C", "2i", 0.0674, 0.9853, 0.0432], ["C", "2i", 0.2086, 0.9873, 0.2001], ["C", "2i", 0.2118, 0.604, 0.6696], ["C", "2i", 0.2117, 0.814, 0.8171], ["C", "2i", 0.221, 0.4381, 0.0937], ["C", "2i", 0.2231, 0.7749, 0.7062], ["C", "2i", 0.2243, 0.5713, 0.5668], ["C", "2i", 0.2469, 0.7122, 0.4977], ["C", "2i", 0.249, 0.9124, 0.6343], ["C", "2i", 0.2605, 0.8827, 0.5312], ["C", "2i", 0.3668, 0.4015, 0.1713], ["C", "2i", 0.3857, 0.8749, 0.1397], ["C", "2i", 0.4118, 0.7288, 0.8672], ["C", "2i", 0.457, 0.756, 0.9712], ["H", "2i", 0.0663, 0.5194, 0.0984], ["H", "2i", 0.2187, 0.0129, 0.2677], ["H", "2i", 0.3314, 0.4505, 0.2362], ["H", "2i", 0.4624, 0.1893, 0.841], ["N", "2i", 0.3037, 0.871, 0.0446], ["N", "2i", 0.3284, 0.3401, 0.0053], ["F", "2i", 0.1912, 0.4639, 0.7343], ["F", "2i", 0.2181, 0.4034, 0.5339], ["F", "2i", 0.2579, 0.682, 0.3979], ["F", "2i", 0.2633, 0.0795, 0.6651], ["F", "2i", 0.2834, 0.0192, 0.4635]]}}, "values": {"formation_energy_eV_per_atom": -0.266, "energy_above_hull_meV_per_atom": 362, "cohesive_energy_eV_per_atom": 5.61, "band_gap_eV": 1.32, "gap_is_direct": true, "least_direct_gap_eV": 1.32, "density_g_per_cm3": 1.92, "volume_Å3_per_atom": 10.21, "magnetic_order": "none", "covalent_groups_of_non_metals_per_formula_unit": {"C30H8F10N4": 1}, "dimensions_of_bonding": 0, "is_polar": false, "nearest_neighbours_Å": {"C–H": 1.07, "C–N": 1.32, "C–F": 1.33, "C–C": 1.35}, "neighbours": {"C1, C5, C7 and C14": "3 C at 1.38 to 1.49 Å", "C2": "1 N at 1.40 Å and 2 C at 1.40 and 1.44 Å", "C3 and C12": "1 H at 1.08 Å and 2 C at 1.35 to 1.43 Å (C–C–C 106 to 109°)", "C4, C8, C9, C10 and C11": "1 F at 1.33 to 1.34 Å and 2 C at 1.38 to 1.39 Å", "C6 and C13": "1 H at 1.07 to 1.08 Å, 1 C at 1.35 to 1.37 Å and 1 N at 1.38 to 1.39 Å (C–C–N 109 to 113°)", "C15": "2 N at 1.32 and 1.39 Å and 1 C at 1.45 Å", "H1, H2, H3 and H4": "1 C at 1.07 to 1.08 Å", "N1": "3 C (1 at 1.38, 1 at 1.39 and 1 at 1.40 Å)", "N2": "2 C at 1.32 and 1.39 Å (106° apart)", "F1, F2, F3, F4 and F5": "1 C at 1.33 to 1.34 Å"}, "lowest_mixture_of_other_formulas": [{"formula": "C", "share_of_atoms": 0.551}, {"formula": "NH4(HF)3F", "space_group": "R3c", "share_of_atoms": 0.264, "formation_energy_eV_per_atom": -1.365, "structure_is_from": "the Materials Project"}, {"formula": "CF4", "space_group": "C2/c", "share_of_atoms": 0.131, "formation_energy_eV_per_atom": -2.036, "structure_is_from": "the Materials Project"}, {"formula": "N2", "space_group": "P4_2/mnm", "share_of_atoms": 0.055, "formation_energy_eV_per_atom": -0.047, "structure_is_from": "the Materials Project"}], "energy_above_that_mixture_meV_per_atom": 362}, "measured": ["Measured at 100 K: a = 5.996 Å, b = 7.348 Å, c = 13.198 Å, α = 87.33°, β = 86.01° and γ = 71.49° (Chem.Commun., 2015; COD 7117123). The relaxed volume is 3.4% smaller. In the measured cell, the relaxed fractional coordinates put every atom but H within 0.08 Å of its measured place, and every H within 0.22 Å. A measured place of H is often rough, above all where it was found with X-rays, which hardly see H and put it too near the atom that it is bonded to."], "notes_on_the_results": {"notes": ["DFT reaches this structure both by itself and after a learned potential has taken the relaxation's first steps. No distortion of lower symmetry was looked for, except any that an order of spins or orbitals brings, so the crystal may be unstable against one.", "The strongest bonds, judged by their lengths, form separate C₃₀H₈N₄F₁₀ groups, and the shortest contact between those is H–F at 2.42 Å. Between atoms other than H it is F–F at 2.70 Å.", "No moments survive from a start with parallel spins.", "The band gap is direct, at a point near k = (0.02, 0.39, 0.41). The conduction bands are as low at the zone-boundary point k = (0, 0.5, 0.5), to within 0.01 eV. Here k is in the reciprocal axes of the conventional cell.", "In our tests on crystals of molecules, so narrow a gap in r²SCAN+rVV10 was typically 25 to 40% narrower than HSE06's, which may itself be too narrow."]}, "run_times": {"relaxation_and_ground_state": ["The learned potential PET-MAD, first guess at the structure, which DFT may not use (52 atoms): 28 s on 4 vCPUs (AMD EPYC).", "r²SCAN+rVV10 single point, 2 runs (52 atoms, 18 k-points, spin-polarised): 13 s each on 16 vCPUs (AMD EPYC).", "r²SCAN+rVV10 relaxation, 5 runs (52 atoms): from 11 s (24 k-points, 2 steps) to 30 s (18 k-points, 13 steps) on 16 vCPUs (AMD EPYC), summing to 86 s.", "r²SCAN+rVV10 single point with band energies, 3 runs (52 atoms, 24 k-points): from 17 s (bands at 38 k-points) to 28 s (bands at 81 k-points) on 16 vCPUs (AMD EPYC), summing to 65 s.", "Together these used 49 vCPU-minutes."]}}